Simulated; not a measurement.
{"step": "the O vacancy + H₂ → 2 H on its cations", "site": "a vacancy of O", "place": "3.1 Å into the amorphous Al₂O₃ from interface 1, β-Ga₂O₃(-201) under amorphous Al₂O₃", "stack": "amorphous Al₂O₃ on β-Ga₂O₃(-201)", "series": ["the reactions of one O vacancy (at O211, a vacancy of O) in a stack of amorphous Al₂O₃ on β-Ga₂O₃(-201), by the reagent", "the step the O vacancy + H₂ → 2 H on its cations, at the O vacancy of amorphous Al₂O₃ in a stack of amorphous Al₂O₃ on β-Ga₂O₃(-201), by its depth at interface 1, β-Ga₂O₃(-201) under amorphous Al₂O₃"], "model": "The clean cell has 270 atoms and is 10.6 × 10.6 Å in the plane. It repeats 14 Å of β-Ga₂O₃ and 11 Å of amorphous Al₂O₃, with no vacuum. The periodic stack has 14 Å of β-Ga₂O₃(-201), at its own lattice, and 11 Å of amorphous Al₂O₃, with two abrupt interfaces and no hydrogen. The glass was melted and quenched between the crystal's faces, with springs to keep the crystal whole, on the learned potential NEP89, and then annealed on the learned potential PET-MAD, while a restraint kept the layers from polarising along the normal. This one was chosen from 8 that r²SCAN relaxed, by their energies, gaps, built-in fields and odd coordinations. r²SCAN aged it by keeping whichever of 350 local disturbances lowered it, and relaxed its atoms and its period. It keeps a mean in-plane tension of 4 GPa, the interfaces' own included. It is one model of many possible local structures. The Al₂O₃ has partly ordered, following the crystal, with its O in five planes, so it is no true glass, though its band edges are taken as the glass's.", "method": "Plane-wave PAW DFT in our DFT code, with waves that fade out about a cutoff of 510 eV and end at 561, the one k-point (¼, ¼, ¼) and 0.01 eV of Gaussian smearing. A model of springs sketched routes for this step, with its possible partners and the sides from which they meet. PET-MAD and another learned potential followed those, and proposed 4 routes. The meta-GGA r²SCAN took a single point at each one's top, and relaxed the ends of the lowest 2, with all atoms free in a fixed lattice. It ran a climbing-image nudged elastic band of five inner images on 2 of them, and the one with about the lowest top is given, with a preference for the named bonds and for low ends. The values in the screened hybrid HSE06, the double range-separated hybrid HISS, r²SCAN+rVV10 and the GGA RPBE are single points on r²SCAN's structures. The periodic images of each stage's fitted dipole are removed by this study's own model of layered dielectrics. Every functional's start, top and end were solved with a search for lower electronic states. This is one step at one site of one model, and another mechanism can be lower. The energies have no vibrations, tunnelling or temperature.", "known_errors": "Against 10 measured activation energies of H₂'s reaction with dangling bonds and of the H's loss, with zero-point terms, HSE06 was 0.35 eV off on average (16% of their size). That missed our marks, but beat predicting no change between like cases. The others' mean misses were: HISS 0.36 eV (17%), r²SCAN 0.39 eV (18%). At the Si and Ge of a channel, its barriers counted from H₂ in the gas were on average 0.33 eV too low (21%), and its energies to free an H atom 0.48 eV too high (18%). Some of the measured barriers count from H₂ dissolved in the oxide, which could move that first error by 0.1 eV (6%) either way. Those are all in Si, SiGe, SiC or SiO₂, and no other material's, passivant's or step's energy was checked. In 162 cases drawn at random, a wider search from another seed found a top over 0.1 eV lower in r²SCAN for 11, by up to 1.05 eV (65% of its barrier). In 124 cases, VASP's r²SCAN barrier on the same structures differed by 0.01 eV on average (0.9%). A site alone was relaxed once from the clean stack's structure, with no search for lower forms. ", "notes": ["In r²SCAN the path passes a well of at least 0.23 eV, so it is more than one step, and only one of its tops was climbed.", "The hybrids' values are single points on r²SCAN's path.", "In HSE06, HISS, r²SCAN, r²SCAN+rVV10 and RPBE the start has two electrons in the stack's own bands, or on atoms further from the site. Its energy then may depend on this thin cell, so no barrier or reaction energy uses it.", "In HSE06, HISS, r²SCAN, r²SCAN+rVV10 and RPBE the top has an electron in the stack's own bands, or on atoms further from the site. Its energy then may depend on this thin cell, so no barrier or reaction energy uses it."], "conventions": "The reaction energy is the end's less the start's. Each is this route's own local minimum, with the reactants or the products side by side, and their lowest form can lie well under it. Atoms keep their numbers in the clean stack, but for added ones and the site's own H, which follow those, and z runs across the layers. Each near atom is given in one periodic image, so a bond may cross the cell's edge. An IAO charge is an atom's charge in our DFT code's intrinsic atomic orbitals.", "bonds_in_r²SCAN": {"broken": ["Al162–O259", "Al175–O261", "H271–H272"], "formed": ["Al151–O259", "Al152–O233", "Al152–H272", "Al162–H271", "Al175–H272", "Al179–O261", "Al193–O261"]}, "eV over the neutral site alone and H₂ in the gas": {"end": {"HSE06": -0.76, "HISS": -1.05, "r²SCAN": -0.84, "r²SCAN+rVV10": -0.9, "RPBE": -0.09}}, "paths": {"r²SCAN": {"note": "These energies are of the electronic state that the band followed. With the atoms unmoved, the search for lower states lowered the top by 0.32 eV. Only the start, top and end were searched.", "distance_along_it_angstrom": [0.0, 1.01, 2.18, 2.93, 3.98, 5.18, 6.63], "uncorrected_energy_eV": [0.0, 0.0], "lengths_angstrom": {"Al151–O259": [2.78, 2.77, 2.79, 2.78, 2.77, 2.69, 1.89], "Al152–O233": [2.52, 2.35, 2.46, 2.52, 2.1, 2.0, 2.07], "Al152–H272": [3.1, 2.82, 2.31, 2.54, 2.01, 1.61, 1.61], "Al162–O259": [1.83, 1.83, 1.84, 1.83, 1.85, 1.89, 3.03], "Al162–H271": [2.9, 2.49, 2.72, 2.45, 2.56, 2.62, 1.74], "Al175–O261": [1.78, 1.8, 1.76, 1.78, 1.9, 2.13, 2.33], "Al175–H272": [2.91, 2.48, 2.26, 2.42, 2.32, 1.7, 1.63], "Al179–O261": [2.4, 2.22, 2.7, 2.39, 2.1, 1.95, 1.9], "Al181–H271": [2.0, 2.01, 1.77, 1.98, 1.83, 1.63, 1.82], "Al193–O261": [2.8, 2.66, 3.08, 2.8, 2.16, 1.91, 1.85], "H271–H272": [0.76, 0.75, 0.86, 0.76, 0.9, 1.9, 1.79]}}}, "hydrogen's_vibrations_in_r²SCAN": {"moving_atoms_with_all_others_held": ["H271", "H272"], "harmonic_modes_per_cm": {"start": [385, 479, 607, 830, 1158, 4094], "top": [256, 565, 717, 884, 1096, 1835], "end": [723, 880, 1045, 1527, 1613, 2023]}, "note": "The top's unstable mode needs atoms that are held here, so it isn't among these, and the top's zero-point term keeps a mode too many.", "zero_point_energy_to_add_eV": {"barrier": {"H": -0.136, "D": -0.096}, "reverse_barrier": {"H": -0.152, "D": -0.108}, "reaction_energy": {"H": 0.016, "D": 0.011}}}, "electrons_in_HSE06": {"gap of β-Ga₂O₃, eV": 4.19, "start": {"iao_charges": {"H271": 0.07, "H272": 0.04, "Al162": 1.32, "Al181": 1.26, "Al152": 1.31}}, "top": {"iao_charges": {"H271": -0.09, "H272": -0.06, "Al162": 1.33, "Al181": 1.19, "Al152": 1.14}, "hirshfeld_spins": {"Al152": 0.17, "H272": 0.16, "H271": 0.15, "Al181": 0.11}}, "end": {"iao_charges": {"H271": -0.28, "H272": -0.27, "Al162": 1.27, "Al181": 1.22, "Al152": 1.19}, "localised orbitals over the valence edge of β-Ga₂O₃": [{"eV": 1.3, "spin": "both", "filling": 1.0, "largest_shares": {"H272": 0.24, "H271": 0.23, "O261": 0.12, "O230": 0.06}}]}}, "ends_in_r²SCAN": {"start": [{"atom": "H271", "bonds_angstrom": {"H272": 0.758}}, {"atom": "H272", "bonds_angstrom": {"H271": 0.758}}, {"atom": "Al162", "bonds_angstrom": {"O259": 1.829, "O230": 1.886, "O262": 1.893, "O231": 1.907, "O270": 1.923}}, {"atom": "Al181", "bonds_angstrom": {"O240": 1.81, "O250": 1.894, "O210": 1.903, "O253": 1.907, "O233": 1.973}}, {"atom": "Al152", "bonds_angstrom": {"O261": 1.737, "O255": 1.79, "O217": 1.81, "O266": 1.814}, "bond_angles_degrees": [91.6, 96.7, 101.3, 102.6, 112.4, 140.0]}], "end": [{"atom": "H271", "bonds_angstrom": {"Al162": 1.735, "Al181": 1.823}, "bond_angles_degrees": [164.9]}, {"atom": "H272", "bonds_angstrom": {"Al152": 1.607, "Al175": 1.631}, "bond_angles_degrees": [115.1]}, {"atom": "Al162", "bonds_angstrom": {"H271": 1.735, "O230": 1.858, "O231": 1.877, "O262": 1.927, "O270": 1.935}}, {"atom": "Al181", "bonds_angstrom": {"H271": 1.823, "O250": 1.884, "O240": 1.896, "O210": 1.924, "O253": 1.936, "O233": 2.176}}, {"atom": "Al152", "bonds_angstrom": {"H272": 1.607, "O266": 1.876, "O261": 1.901, "O255": 1.918, "O217": 1.951, "O233": 2.072}}]}, "near_atoms_in_r²SCAN_angstrom": {"start": {"H272": [0.5, 0.83, 0.21], "H271": [0.57, 0.08, 0.15], "Al152": [-0.9, -1.66, -0.99], "Al181": [1.99, 0.74, -1.09], "Al175": [-0.21, -1.48, 1.84], "O230": [-1.33, -0.07, 1.91], "O233": [1.32, -0.92, -1.92], "O261": [0.33, -1.92, 0.21], "O255": [-1.6, -0.33, -1.96], "Al162": [-1.33, 1.78, 1.55], "O253": [0.64, 1.77, -1.95], "O210": [2.85, -0.57, -0.02], "O270": [0.51, 2.27, 1.86], "Al153": [-1.01, 1.27, -2.56], "O217": [-2.4, -2.04, -0.05], "O248": [1.17, -1.31, 2.83], "Al179": [2.36, -2.19, -1.05], "O262": [-2.96, 1.58, 0.6], "O250": [2.53, 2.16, 0.03], "O231": [-1.15, 3.33, 0.45], "Al166": [2.28, 2.09, 1.77], "O266": [-0.97, -3.25, -1.85], "O240": [3.57, 0.95, -1.95], "Al164": [-2.79, 0.06, 3.06], "Al163": [0.28, 3.97, 1.26], "O259": [-2.1, 1.92, 3.2], "Al193": [0.18, -4.52, -0.82], "Al194": [-2.8, -3.69, -0.93], "Al154": [4.61, -0.29, -1.08], "Al151": [-2.35, 1.08, 5.83]}, "top, those over 0.1 Å from the start": {"H272": [0.0, 0.0, 0.0], "H271": [0.64, 0.57, 0.27], "Al152": [-0.7, -1.57, -1.05], "Al181": [1.95, 0.78, -0.98], "Al175": [-0.17, -1.56, 1.71], "O233": [1.15, -1.01, -1.87], "O261": [0.47, -2.41, 0.13], "O217": [-2.29, -2.0, -0.06], "Al179": [2.26, -2.25, -0.95], "Al193": [0.22, -4.38, -0.72]}, "end, those over 0.1 Å from the start": {"H272": [-0.27, -0.71, 0.27], "H271": [0.31, 0.97, 0.03], "Al152": [-0.64, -1.67, -0.96], "Al181": [1.86, 0.76, -0.91], "Al175": [-0.22, -1.43, 1.72], "O230": [-1.29, 0.01, 2.1], "O233": [1.13, -1.06, -1.86], "O261": [0.6, -2.76, -0.01], "Al162": [-0.94, 1.54, 1.09], "O253": [0.71, 1.78, -2.08], "O210": [2.74, -0.68, 0.02], "O270": [0.57, 2.34, 1.99], "O217": [-2.3, -2.09, -0.03], "Al179": [2.21, -2.35, -0.94], "O262": [-2.8, 1.53, 0.59], "O250": [2.63, 2.16, 0.09], "O231": [-0.99, 3.26, 0.36], "O240": [3.48, 0.86, -1.9], "Al164": [-2.73, 0.09, 3.17], "O259": [-2.13, 1.74, 3.87], "Al193": [0.31, -4.44, -0.73], "Al151": [-2.31, 1.14, 5.65]}}, "other_routes_in_r²SCAN": ["Its top lies 0.05 eV over the given one's."], "run_times": ["r²SCAN relaxation in our DFT code (270 atoms): 60 s on 16 vCPUs (AMD EPYC).", "r²SCAN single point with a search for lower states in our DFT code, 5 runs (269 to 271 atoms): 108 to 839 s each on 16 vCPUs (AMD EPYC, AMD EPYC 9755, Intel Xeon).", "sketches of the reaction's routes from a model of springs: 5 s on 2 vCPUs (Intel Xeon).", "searches for saddles and their ends with a learned potential, and not DFT (271 atoms): 26 s on one shared H100.", "r²SCAN single point in our DFT code, 4 runs (271 atoms): 54 to 137 s each on 16 vCPUs (Intel Xeon).", "r²SCAN relaxation of a reaction's end in our DFT code, 7 runs (269 to 271 atoms): 101 to 297 s each on 16 vCPUs (AMD EPYC, AMD EPYC 9755, Intel Xeon, Intel Xeon Platinum 8259CL).", "search of the reaction's routes with the learned potential PET-MAD (271 atoms): 1,093 s on 16 vCPUs (AMD EPYC).", "r²SCAN elastic band in our DFT code, 2 runs (271 atoms): 1,685 to 2,697 s each on 16 vCPUs (AMD EPYC, Intel Xeon).", "HSE06 single point with a search for lower states in our DFT code (271 atoms): 910 s on 32 vCPUs (Intel Xeon).", "HSE06 single point with a search for lower states in our DFT code, 4 runs (269 to 271 atoms): 35 to 39 s each on one H100.", "HISS single point with a search for lower states in our DFT code, 5 runs (269 to 271 atoms): 49 to 58 s each on one H100.", "RPBE single point with a search for lower states in our DFT code, 5 runs (269 to 271 atoms): 82 to 238 s each on 16 vCPUs (AMD EPYC, AMD EPYC 9755, Intel Xeon).", "r²SCAN+rVV10 single point with a search for lower states in our DFT code, 5 runs (269 to 271 atoms): 121 to 868 s each on 16 vCPUs (AMD EPYC, Intel Xeon).", "r²SCAN displacements of hydrogen in our DFT code, 3 runs (271 atoms): 664 to 1,103 s each on 16 vCPUs (Intel Xeon)."]}